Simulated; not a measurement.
{"step": "SiI2OH* → SiIOH* + I*", "face": "tetragonal MoSi₂(112)", "about": "Part of a network of reactions for the thermal atomic layer deposition of MoSi2 on itself. The slab was cut from the crystal at rev-vdW-DF2's lattice (a = 3.215, c = 7.867 Å), and is 8.3 Å thick, with its lowest 57% of atoms held and Si outermost. In rev-vdW-DF2 it had the lowest surface energy of 19 endings of 9 low-index faces that aren't polar, each in its smallest cell, at chemical potentials midway between those of the film's equilibria with its two neighbouring solids. In rev-vdW-DF2's tests of this slab with Cl, CO and an adatom, a finer k-mesh than the energies' moved an energy of adsorption by up to 0.02 eV (1.8%), a wider cell (where the site was the same) by 0.03 eV (2.3%), and more held layers by 0.09 eV (7.4%), where the percentages are of those energies' mean size. Its outer atoms shift off their symmetric places, in patterns that lie within 0.02 eV a cell of one another. The film is taken to be this form of the crystal, though it may grow in another, or be amorphous.", "method": "Plane-wave PAW DFT in our DFT code. rev-vdW-DF2 made the structures and vibrations, from starts that learned potentials proposed, and r²SCAN+rVV10, optB88-vdW and RPBE are single points on those structures. optB88-vdW is close kin to rev-vdW-DF2, so their agreement shows little, and RPBE has no dispersion, so it binds large fragments too weakly. A star marks what is adsorbed. Each fragment is alone in its cell on a clean face, where a film that grows is crowded and rough. Energies are electronic, with no zero-point energy unless they say so. The slab is Mo24Si60, with its lowest 48 atoms held, in a cell of 1.24 nm² by 25 Å, with a dipole correction. Its k-mesh is 2×2 shifted for structures and 3×3 for energies, which are extrapolated from a Gaussian smearing of 0.2 eV. Each energy had a search for lower electronic states. rev-vdW-DF2's also tested for a magnet, and the other methods have spin only where it found one. Wavenumbers are with the slab held still, so by the reduced mass the stretch of a bond to one of its atoms is too low, by up to about half where that atom is much the lighter. Reactants and products are each at their lowest found, and apart, from runs that aren't among those timed here. Atoms count as bonded within 1.22 times the sum of their covalent radii plus 0.1 Å, and hollows of different stacking aren't told apart.", "search": "The learned potential PET-MAD began 18 scans and 40 guesses with the bonds half made, and refined the lowest, which it also tried at 24 other places. Another learned potential climbed from 32 copies of the lowest tops. DFT tried 3 of the lowest paths, and a lower one may exist. Moves between sites and conformers are taken to be faster than the step. One calculator jumped between all these structures, which is the likely cause of any warning on its trajectory's energy.", "known_errors": ["Against 15 barriers of small molecules on Ru, Rh, Ir and NiAl, derived from measurements (three are those of functionals that match molecular beams, one of them RPBE), the mean absolute error was 0.41 eV (46% of the mean size) in rev-vdW-DF2, 0.50 (55%) in r²SCAN+rVV10, 0.35 (39%) in optB88-vdW and 0.16 (18%) in RPBE. On average rev-vdW-DF2 put the 7 from the gas 0.56 eV (77%) too low, the 5 splittings on the surface 0.29 eV (31%) too low and the 3 recombinations 0.28 eV (22%) too high. In rev-vdW-DF2, 29 differences between them of over 0.2 eV (0.87 on average) were 58% off, and 86% had the right sign. So rev-vdW-DF2 missed our pass mark (0.2 eV and 25%, with differences under 50% off and 85% right in sign). RPBE met it. Trends between faces are barely tested. No measured case had a halogen, a precursor or a large ligand, or was on Mo or a silicide.", "A random 162 steps were searched again on PET-MAD alone, about three times as hard and from another seed. In rev-vdW-DF2 its top was over 0.1 eV lower (about 14% of a typical barrier) in 24, and that much higher in 11. Only 10 of the lower ones were converged saddles that lead to the products, and those were at most 0.5 eV lower.", "As a test of the program alone, VASP made r²SCAN+rVV10 single points on the same structures for 1099 steps of smaller fragments without spin. Its barriers differed from our DFT code's by a mean 0.004 eV (0.6% of their mean size), and by at most 0.03."], "outcome": "The top is a saddle that was converged on DFT's forces, with a negative curvature along its mode. DFT relaxations from its two sides gave the structures before and after it. Those could stop at 0.05 eV/Å, so either may be a shelf and no true minimum.", "top_above_the_reactants_eV": {"rev-vdW-DF2": 0.14, "r²SCAN+rVV10": 0.17, "optB88-vdW": 0.1, "RPBE": 0.12, "range": "0.07 eV, 53% of their mean size (0.07 eV without RPBE)"}, "reaction_energy_eV": {"rev-vdW-DF2": -0.26, "r²SCAN+rVV10": -0.34, "optB88-vdW": -0.34, "RPBE": -0.42, "range": "0.16 eV, 47% of their mean size (0.08 eV without RPBE)", "signs": "agree"}, "rates": {"about": "By transition-state theory, at kT/h over the highest in free energy of the top and the two sides, with no tunnelling, diffusion or count of equivalent paths. Where two fragments meet, a constant is per site, and is to be multiplied by both coverages. The adsorbate's atoms vibrate harmonically on a rigid slab, with imaginary modes and those under 50 cm⁻¹ raised to that, which understates the entropy of what is loosely bound.", "°C": [200, 300, 400], "forward": {"rev-vdW-DF2_zero_point_change_to_the_top_eV": 0.01, "rev-vdW-DF2_prefactor_over_the_top_at_300_°C_per_s": "2.2e+12", "log10_rate_constant_per_s": {"rev-vdW-DF2": [10.8, 11.0, 11.2], "r²SCAN+rVV10": [10.4, 10.8, 11.0], "optB88-vdW": [11.2, 11.4, 11.5], "RPBE": [10.9, 11.2, 11.4], "range": [0.8, 0.6, 0.5], "range_without_RPBE": [0.8, 0.6, 0.5]}}, "backward": {"rev-vdW-DF2_zero_point_change_to_the_top_eV": -0.01, "rev-vdW-DF2_prefactor_over_the_top_at_300_°C_per_s": "1.9e+12", "log10_rate_constant_per_s": {"rev-vdW-DF2": [8.2, 8.9, 9.4], "r²SCAN+rVV10": [7.0, 7.9, 8.6], "optB88-vdW": [7.7, 8.5, 9.1], "RPBE": [6.6, 7.6, 8.3], "range": [1.6, 1.3, 1.1], "range_without_RPBE": [1.2, 1.0, 0.8]}}}, "in_rev-vdW-DF2": {"apart": {"SiI2OH*": "Si to 1 Mo and 2 Si; I to 1 Si (×2)", "I*": "I to 1 Si", "SiIOH*": "Si to 1 Mo and 1 Si"}, "along_the_path": {"before": {"eV_against_the_top_on_the_structures_mesh": -0.05, "parting_Si3–I5_Å": 2.67, "bonded": "Si to 1 Mo and 2 Si; I to 1 Si (×2)"}, "top": {"eV_against_the_top_on_the_structures_mesh": 0.0, "parting_Si3–I5_Å": 2.88, "bonded": "Si to 1 Mo and 1 Si; I to 1 Si"}, "after": {"eV_against_the_top_on_the_structures_mesh": -0.25, "parting_Si3–I5_Å": 3.69, "bonded": "Si to 1 Mo and 1 Si; I to 1 Si"}}, "at_the_top": {"bonds_to_the_slab_Å": {"Si3–Mo(s)": [2.49], "Si3–Si(s)": [2.61], "I5–Si(s)": [2.64]}, "own_bonds_Å": {"O1–H2": 0.97, "O1–Si3": 1.66, "Si3–I4": 2.56, "Si3–I5": 2.88}, "bader_charge_e": -0.35, "bader_charges_e": {"O1": -1.38, "H2": 0.58, "Si3": 1.28, "I4": -0.44, "I5": -0.39}, "work_function_eV": {"clean": 4.58, "with_it": 4.44}, "d_band_centre_of_the_bonded_atoms_when_clean_eV": -0.28, "largest_move_of_a_slab_atom_Å": 0.27, "wavenumbers_cm-1": "7i 26 36 60 67 99 138 180 185 214 295 323 777 862 3693", "structure_Å": "O1 0.00 0.00 2.18; H2 -0.12 -0.17 3.13; Si3 1.28 -0.75 1.43; I4 1.70 -2.81 2.89; I5 3.34 0.83 2.66; Mo(s) 1.59 -0.70 -1.03; Si(s) 0.14 -2.59 -0.03; Si(s) 3.63 0.70 0.04"}}, "run_times": ["a search for a fragment's poses with the learned potential PET-MAD (89 atoms): 245 s on 16 vCPUs (AMD EPYC).", "a search for a step's saddles with the learned potential PET-MAD (89 atoms): 1,042 s on 16 vCPUs (AMD EPYC).", "rev-vdW-DF2 search for a saddle and its ends in our DFT code, with the learned potential PET-MAD choosing the steps, 2 runs (89 atoms): 239 to 850 s each on 16 vCPUs (AMD EPYC).", "rev-vdW-DF2 relaxation of a slab in our DFT code (84 atoms): 23 s on 16 vCPUs (AMD EPYC).", "rev-vdW-DF2 single point on a slab in our DFT code, with a search for lower electronic states, 3 runs (84 to 89 atoms): 16 to 228 s each on 16 vCPUs (AMD EPYC).", "r²SCAN+rVV10 single point on a slab in our DFT code, with a search for lower electronic states, 2 runs (84 to 89 atoms): 92 to 335 s each on 16 vCPUs (AMD EPYC, Intel Xeon).", "optB88-vdW single point on a slab in our DFT code, with a search for lower electronic states, 2 runs (84 to 89 atoms): 29 to 44 s each on 16 vCPUs (AMD EPYC).", "RPBE single point on a slab in our DFT code, with a search for lower electronic states, 2 runs (84 to 89 atoms): 30 to 41 s each on 16 vCPUs (AMD EPYC).", "searches for saddles and their ends with a learned potential, and not DFT (89 atoms): 25 s on one shared H100.", "rev-vdW-DF2 force constants of an adsorbate by finite differences in our DFT code (89 atoms): 960 s on 16 vCPUs (Intel Xeon)."]}